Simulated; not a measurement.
{"formula": "CoU2S5", "space_group": "C2/c", "property": "band gap", "method": {"name": "HSE06, without phonons or spin–orbit coupling", "program": "dft", "known_error": "We have no test on such magnets, and in our tests on four magnetic dioxides of actinides HSE06 missed the measured gap by 0.3 eV on average."}, "notes": ["The least direct gap is taken within one spin.", "HSE06's band edges were sought on its k-mesh, at points where the ground state's bands lie at or near their edges, and where its own levels pointed to a narrower gap. So a place that symmetry doesn't fix is usually taken from those bands, and is only rough.", "HSE06 can open a false gap in a magnetic chalcogenide, pnictide or intermetallic compound of V, Cr, Fe, Co or Ni that is really a metal, or make a real gap far too wide: in one of our tests three times the measured one.", "HSE06 with spin–orbit coupling isn't set up here for magnets.", "Spin–orbit coupling, which is left out, splits a partly filled f shell, and may change this gap markedly.", "Coordinates of k are in the reciprocal axes of the conventional cell.", "The remaining notes are on the crystal's structure and ground state.", "A partly filled 5f shell has several states in r²SCAN, and a calculation can end in one that is up to 0.1 eV per atom above the lowest, with another gap and another ranking of the magnetic orders.", "The ground state's moments on uranium are the spins alone, without the orbital moments that spin–orbit coupling brings. The real moments on uranium, and their order, may be quite different, or they may vanish.", "r²SCAN puts the filled 5f levels of uranium too high and the empty ones too low, which can close a gap, and then makes its magnetic order unreliable.", "r²SCAN can give a metal moments that are too large, or that the real one lacks, and can choose the wrong order."], "caution": "The crystal's structure or ground state is in some doubt; see the notes after the results.", "structure": {"cell": {"a": 14.76, "b": 6.123, "c": 7.058, "beta": 97.91}, "sites": [["Co", "4c", 0.25, 0.25, 0], ["U", "8f", 0.1087, 0.2091, 0.5832], ["S", "4e", 0, 0.0887, 0.25], ["S", "8f", 0.0966, 0.3781, 0.9277], ["S", "8f", 0.2218, 0.0689, 0.3192]], "relaxed_in": "r²SCAN", "starting_structure": "a calculated one from the Materials Project"}, "values": {"band_gap_eV": 0.94, "gap_type": "indirect", "valence_top_at": "zone-boundary point k = (1, 0, 0)", "conduction_bottom_at": "near k = (0.67, 0, 0.27)", "least_direct_gap_eV": 0.98, "least_direct_gap_at": "zone-boundary point k = (1, 0, 0)", "band_gap_with_spin_orbit_eV": null}, "ground_state": {"method": "r²SCAN", "program": "dft", "energy_above_hull_meV_per_atom": 31, "band_gap_eV": 0.0, "band_gap_with_spin_orbit_eV": 0.0, "magnetic_order": "ferromagnetic"}, "notes_on_the_results": {"notes": ["At their nearest, the two edges' k-points lie 0.26 Å⁻¹ apart.", "Both edges belong to the majority spin.", "The structure was relaxed as a metal's, since r²SCAN leaves it no gap.", "The remaining notes are on the crystal's structure and ground state.", "The ground state's bands, in r²SCAN, touch or overlap only slightly, and that functional can close a real gap.", "Spin–orbit coupling takes the ground state's density of states at the Fermi level from 0.17 to 0.25 per eV per atom."]}, "run_times": {"this_property": ["HSE06 single point with band energies, 2 runs (16 atoms, 50 k-points, spin-polarised): 23 min (bands at 5 k-points) and 34 min (bands at 14 k-points) on 16 vCPUs (AMD EPYC).", "HSE06 single point with band energies (16 atoms, 50 k-points, bands at 14 k-points, spin-polarised): 13 min on 32 vCPUs (AMD EPYC).", "PBEsol+U single point, 2 runs (16 atoms, 9 k-points, spin-polarised): 18 to 35 s each on 4 vCPUs (AMD EPYC).", "PBEsol+U search for the lowest filling of the orbitals (16 atoms, 9 k-points, spin-polarised, light settings): 3.8 min on 4 vCPUs (AMD EPYC).", "Together these used 22 vCPU-hours."]}}